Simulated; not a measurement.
{"material": "amorphous Si₉₂B₈ oxynitride with 89% N", "family": "silicate glasses and oxynitrides", "design": {"base": "Si", "second": "B", "second_percent": 8, "third": null, "third_percent": 0, "fourth": null, "fourth_percent": 0, "nitrogen": 89}, "nominal_atomic_percent": {"B": 3.4, "N": 51.23, "O": 6.33, "Si": 39.04}, "method": "One cell of this glass, which learned potentials quenched from the melt and DFT then relaxed. One cell's values scatter about the glass's. Springs kept the hot anions from pairing. So fast a quench leaves more disorder than a real glass has, and the composition may really crystallise or unmix. VASP then calculated the cells in r²SCAN+rVV10 at one k-point, without spin. A cell counts as relaxed if no force is over 0.15 eV/Å. A learned potential proposes how the ions follow a strain or a field, and directions in which it slides are pinned. That can leave one cell's modulus a fifth too high. The moduli are Voigt's averages, an upper bound. Neighbours are counted within 1.32 times the cation's usual distance to its three nearest anions, and their means are over the cations. The mean bond length averages each kind of bond's median. The formation energy is from the elements' crystals and molecules, whose runs had their own cutoff and k-meshes, with no correction. The electrons' responses are plain r²SCAN's. The spectrum is of independent electrons on a finer mesh, with the empty bands raised by HSE06's shift. Tauc's line is fitted where α is 30,000 to 200,000 per cm, and no gap is given where it ends well below the cells' lowest transitions. The index is at 633 nm, from ε∞ in a finite field, with that spectrum's dispersion.", "check_against_measurements": {"summary": "Against measurements on dense films and bulk glasses of oxides and oxynitrides, this method's mean error, and its root-mean-square error in a change, were: density 1% low and 5% (45 cases); Young's modulus 18% low and 21% (29 cases); index 1% high and 3% (34 cases); dielectric constant κ 3% low and 37% (76 cases); Tauc gap 13% low and 23% (31 cases, and 1 with no value). Over amorphous materials of all sorts, they were 1% high and 2% for 50 bond lengths, and 1% high and 13% for 53 coordination numbers. No formation energy or thermal conductivity was compared.", "properties": {"density": {"bar": "met", "least_change_taken_as_resolved": "12%"}, "Young's modulus": {"bar": "missed, with an error in a change of 21% (23% among films), against a bar of 11% and 64% for predicting no change", "least_change_taken_as_resolved": "26%"}, "refractive index": {"bar": "missed, with an error in a change of 4.1% among films, against a bar of 3.5% and 19% for predicting no change", "least_change_taken_as_resolved": "7%"}, "dielectric constant κ": {"bar": "missed, with an error in a change of 37% (45% among films), against a bar of 15% and 90% for predicting no change", "least_change_taken_as_resolved": "45%"}, "Tauc gap": {"bar": "missed, with an error in a change of 23%, against a bar of 9% and 39% for predicting no change", "least_change_taken_as_resolved": "26%"}, "mean bond length": {"bar": "missed, with an error in a change of 2.7% among films, against a bar of 2% and 22% for predicting no change", "least_change_taken_as_resolved": "4%"}, "mean coordination number": {"bar": "missed, with an error in a change of 13% (15% among films), against a bar of 10% and 69% for predicting no change", "least_change_taken_as_resolved": "17%"}}}, "caution": "Some of these results are doubtful; see the notes after them.", "atoms_in_the_cell": {"B": 3, "N": 51, "O": 6, "Si": 39}, "density_g_per_cm3": 3.041, "youngs_modulus_gpa": 232.949, "mean_coordination": 4.024, "mean_bond_length_angstrom": 1.721, "formation_energy_ev_per_atom": -1.213, "static_dielectric_constant": 8.378, "refractive_index": 2.0, "tauc_gap_ev": 4.841, "bulk_modulus_gpa": 158.723, "shear_modulus_gpa": 92.779, "electronic_dielectric_constant": 3.894, "hse06_gap_between_levels_at_gamma_ev": 4.678, "failures": [], "structure_from_the_learned_potential": {"cubic_cell_side_angstrom": 10.199, "positions_angstrom": {"B": [[9.319, 8.408, 5.169], [1.793, 1.908, 6.059], [0.733, 5.523, 0.771]], "N": [[7.656, 3.361, 7.474], [7.978, 0.939, 8.872], [9.569, 9.501, 0.191], [7.256, 3.302, 0.193], [1.306, 0.505, 2.77], [8.961, 8.873, 6.773], [8.56, 1.324, 1.701], [4.0, 0.537, 1.59], [6.522, 5.429, 8.717], [3.772, 1.785, 3.904], [3.153, 9.397, 4.056], [2.102, 9.288, 0.269], [2.221, 5.769, 6.551], [2.215, 4.979, 3.818], [0.056, 2.754, 3.275], [0.622, 6.952, 0.373], [4.341, 6.905, 4.188], [4.464, 4.159, 0.019], [3.323, 6.2, 8.712], [0.569, 1.629, 0.336], [9.601, 6.904, 4.635], [5.874, 8.921, 2.684], [0.245, 5.264, 2.098], [1.232, 7.897, 2.767], [5.353, 9.672, 5.155], [4.257, 10.018, 8.9], [6.442, 5.949, 0.956], [1.599, 4.558, 10.196], [8.349, 7.433, 9.39], [0.413, 1.535, 5.982], [7.28, 4.98, 5.643], [3.898, 3.586, 7.676], [6.525, 10.146, 0.417], [2.338, 3.158, 5.722], [0.45, 9.192, 5.102], [10.136, 4.304, 5.368], [6.821, 6.549, 3.71], [2.292, 2.939, 1.931], [8.894, 6.037, 7.192], [3.362, 8.366, 7.2], [7.989, 8.917, 4.569], [6.169, 7.519, 6.388], [5.474, 2.779, 5.38], [8.704, 7.628, 2.105], [5.654, 1.986, 8.733], [4.97, 4.53, 3.057], [2.943, 1.887, 9.647], [1.225, 10.171, 8.036], [3.179, 6.439, 1.434], [6.109, 1.879, 2.555], [3.137, 1.034, 6.399]], "O": [[8.158, 2.354, 5.015], [4.846, 5.396, 6.235], [5.57, 7.789, 9.154], [0.719, 7.549, 7.989], [6.217, 9.61, 7.522], [7.568, 4.071, 2.669]], "Si": [[4.259, 2.83, 9.128], [0.772, 0.022, 9.767], [2.221, 7.089, 7.644], [3.676, 5.21, 7.328], [10.057, 6.833, 2.96], [3.198, 5.379, 0.021], [3.966, 0.404, 4.938], [7.31, 2.465, 8.866], [9.76, 2.667, 4.911], [1.788, 2.834, 0.294], [1.636, 4.702, 5.409], [6.128, 4.579, 10.164], [7.372, 8.089, 3.169], [5.798, 6.289, 5.19], [8.211, 0.377, 0.257], [4.652, 8.547, 3.919], [6.871, 9.055, 5.899], [2.959, 9.977, 7.707], [5.112, 2.833, 3.603], [9.267, 7.527, 7.875], [1.195, 3.982, 2.823], [3.625, 5.75, 3.124], [5.676, 0.264, 1.89], [6.773, 6.84, 9.676], [7.526, 5.066, 7.451], [1.475, 9.279, 3.731], [2.802, 1.387, 2.564], [7.07, 3.228, 5.856], [5.117, 8.221, 7.636], [6.046, 0.345, 8.957], [0.165, 10.059, 6.567], [6.498, 5.342, 2.579], [9.021, 5.6, 5.527], [7.455, 2.658, 1.815], [0.044, 1.485, 2.049], [1.939, 7.752, 1.19], [3.95, 2.732, 6.229], [9.336, 7.85, 0.523], [3.377, 0.245, 0.073]]}}, "structure_relaxed_by_dft": {"cubic_cell_side_angstrom": 10.19, "positions_angstrom": {"B": [[9.311, 8.399, 5.163], [1.781, 1.921, 6.052], [0.725, 5.511, 0.764]], "N": [[7.66, 3.351, 7.464], [7.98, 0.925, 8.868], [9.574, 9.49, 0.22], [7.272, 3.301, 0.191], [1.302, 0.495, 2.764], [8.944, 8.87, 6.774], [8.557, 1.323, 1.704], [3.996, 0.52, 1.595], [6.523, 5.425, 8.712], [3.768, 1.789, 3.906], [3.143, 9.396, 4.065], [2.11, 9.265, 0.254], [2.21, 5.771, 6.538], [2.212, 4.983, 3.801], [0.056, 2.748, 3.268], [0.624, 6.938, 0.371], [4.34, 6.903, 4.175], [4.468, 4.152, 0.016], [3.321, 6.196, 8.691], [0.573, 1.624, 0.329], [9.602, 6.898, 4.641], [5.871, 8.911, 2.697], [0.24, 5.257, 2.093], [1.232, 7.885, 2.766], [5.347, 9.677, 5.155], [4.271, 9.998, 8.88], [6.446, 5.942, 0.963], [1.605, 4.551, 10.187], [8.342, 7.433, 9.385], [0.397, 1.548, 5.982], [7.271, 4.976, 5.648], [3.88, 3.581, 7.664], [6.521, 10.139, 0.425], [2.325, 3.164, 5.702], [0.45, 9.189, 5.1], [10.123, 4.306, 5.352], [6.814, 6.532, 3.72], [2.282, 2.919, 1.93], [8.885, 6.038, 7.189], [3.342, 8.374, 7.195], [7.976, 8.901, 4.568], [6.136, 7.519, 6.394], [5.475, 2.761, 5.375], [8.695, 7.617, 2.107], [5.661, 1.988, 8.716], [4.968, 4.522, 3.052], [2.957, 1.869, 9.64], [1.215, 10.175, 8.026], [3.183, 6.434, 1.431], [6.098, 1.878, 2.542], [3.119, 1.046, 6.395]], "O": [[8.145, 2.348, 5.001], [4.813, 5.354, 6.178], [5.571, 7.791, 9.163], [0.721, 7.556, 7.985], [6.222, 9.613, 7.511], [7.561, 4.058, 2.677]], "Si": [[4.26, 2.824, 9.109], [0.771, 0.024, 9.757], [2.219, 7.091, 7.623], [3.668, 5.202, 7.309], [10.049, 6.82, 2.961], [3.207, 5.376, 0.013], [3.96, 0.412, 4.941], [7.32, 2.458, 8.854], [9.749, 2.67, 4.902], [1.791, 2.827, 0.286], [1.63, 4.71, 5.389], [6.13, 4.571, 10.157], [7.36, 8.07, 3.17], [5.792, 6.285, 5.194], [8.208, 0.366, 0.268], [4.64, 8.547, 3.922], [6.868, 9.048, 5.905], [2.946, 9.979, 7.699], [5.109, 2.828, 3.596], [9.259, 7.523, 7.874], [1.193, 3.978, 2.813], [3.625, 5.75, 3.117], [5.675, 0.259, 1.898], [6.771, 6.832, 9.674], [7.528, 5.057, 7.45], [1.469, 9.266, 3.73], [2.799, 1.372, 2.568], [7.067, 3.224, 5.849], [5.09, 8.24, 7.658], [6.05, 0.346, 8.95], [0.154, 10.06, 6.558], [6.497, 5.334, 2.586], [9.011, 5.598, 5.526], [7.451, 2.651, 1.812], [0.048, 1.476, 2.048], [1.941, 7.741, 1.188], [3.937, 2.742, 6.209], [9.333, 7.836, 0.527], [3.388, 0.229, 0.072]]}}, "notes_on_the_results": {"known_limit": "Over the 6 cells of amorphous Si₉₂B₈ oxynitride with 89% N, 2 of the 20 B atoms have only two neighbours. The learned potential's fast quench often leaves such atoms, so boron's coordination here, and the properties that depend on it, needn't be a real glass's."}, "run_times": ["melt and quench on the learned potential PET-MAD-S 1.6 (with VASP's single points, to correct its pressure), 6 runs (97 to 101 atoms): 5,475 to 8,568 s each on 4 vCPUs (AMD EPYC).", "r²SCAN+rVV10 relaxation in VASP, 6 runs (97 to 101 atoms): 174 to 308 s each on 16 vCPUs (AMD EPYC, Intel Xeon).", "r²SCAN response to a field in VASP, 4 runs (97 to 101 atoms): 347 to 1,244 s each on 16 vCPUs (AMD EPYC, Intel Xeon).", "r²SCAN+rVV10 force constants in VASP, 4 runs (97 to 101 atoms): 292 to 505 s each on 16 vCPUs (AMD EPYC, Intel Xeon).", "r²SCAN+rVV10 elastic constants in VASP, 6 runs (97 to 101 atoms): 478 to 1,471 s each on 16 vCPUs (AMD EPYC, Intel Xeon).", "HSE06 levels in VASP, 4 runs (97 to 101 atoms): 94 to 135 s each on 16 vCPUs (AMD EPYC, Intel Xeon).", "r²SCAN optical spectrum in VASP, 4 runs (97 to 101 atoms): 189 to 617 s each on 16 vCPUs (AMD EPYC)."]}